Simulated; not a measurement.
{"formula": "Y2NiTiO6", "space_group": "R3", "property": "altermagnetism and spin splitting", "method": {"name": "r²SCAN+U (U = 2.4 eV on Ni and 1.4 eV on Ti)", "program": "dft", "known_error": "Its classing of a given order agreed with a second analysis for all 137 antiferromagnets in our tests, so it is as sure as the calculated order and structure."}, "notes": ["The remaining notes are on the crystal's structure and ground state.", "In our tests on oxides of divalent Mn or Ni, the gap in r²SCAN with a U was mostly too narrow, by up to 1.8 eV.", "r²SCAN+U can choose the wrong magnetic order, or give one to a crystal that really has none."], "values": {"is_altermagnet": false, "largest_spin_moment_within_a_sphere_μB": 1.69}, "structure": {"cell": {"a": 5.44, "c": 13.632}, "sites": [["Y", "3a", 0, 0, 0], ["Y", "3a", 0, 0, 0.4985], ["Ni", "3a", 0, 0, 0.7238], ["Ti", "3a", 0, 0, 0.2241], ["O", "9b", 0.0691, 0.7339, 0.2932], ["O", "9b", 0.0758, 0.36, 0.7961]], "relaxed_in": "r²SCAN+U (U = 2.4 eV on Ni and 1.4 eV on Ti)", "starting_structure": "a calculated one from the Alexandria database"}, "ground_state": {"method": "r²SCAN+U", "program": "dft", "energy_above_hull_meV_per_atom": 54, "magnetic_order": "antiferromagnetic"}, "notes_on_the_results": {"notes": ["In the calculated order, spins are parallel out to 5.44 Å, and opposed in all of the Ni–Ni pairs at 5.52 Å and in all at 7.75 Å. The real crystal's pattern can be another.", "It isn't an altermagnet, since a translation takes one spin's atoms to the other's, which makes the two spins' bands the same at every k-point. None of the orders that were searched is one."]}}